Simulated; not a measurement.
{"formula": "SnSb4O12", "space_group": "I4/mmm", "property": "Mössbauer parameters", "of": {"nucleus": "119Sn"}, "method": {"name": "r²SCAN", "program": "dft", "known_error": "In our tests its isomer shifts missed 27 measured ones by 0.12 mm/s on average, and its splittings were typically a quarter off, and too large for tin(II)."}, "notes": ["The parameters are for atoms at rest. Velocities are for the γ ray of 23.87 keV. The splitting has the sign of eQVzz, for the excited level's tabulated quadrupole moment Q of −132 mb (Stone, IAEA, INDC(NDS)-0833, 2021).", "The isomer shift is against CaSnO₃ or SnO₂, from the density at the nucleus by a straight line that is fitted to the measured shifts of 27 sites. How well it ranks similar crystals hasn't been tested.", "Spin–orbit coupling is left out, which can move the gradients at and beside Sn and Sb. In our tests it moved some heavy elements' by next to nothing, and Bi's in Bi₂Se₃ by over half.", "The remaining notes are on the crystal's structure and ground state.", "The gap of an oxide of Zn, Cd, In or tetravalent Sn in r²SCAN is often half the real one."], "structure": {"cell": {"a": 7.697, "c": 7.314}, "sites": [["Sn", "2a", 0, 0, 0], ["Sb", "8f", 0.25, 0.25, 0.25], ["O", "8h", 0.3061, 0.3061, 0], ["O", "16n", 0, 0.2349, 0.1779]], "relaxed_in": "r²SCAN", "starting_structure": "a calculated one from the Alexandria database"}, "values": {"sites": {"Sn": {"isomer_shift_mm_per_s": 0.14, "quadrupole_splitting_mm_per_s": 0.09, "Vzz_1e21_V_per_m2": -1.03, "asymmetry": 0, "Vzz_axis": "along c"}}}, "ground_state": {"method": "r²SCAN", "program": "dft", "energy_above_hull_meV_per_atom": 96, "magnetic_order": "none"}, "notes_on_the_results": {"notes": ["By Löwdin's projections, Sn's valence shell holds 0.87 s and 1.42 p electrons, of which the p orbital along the axis of Vzz holds 0.47 electrons, and the two across it 0.48 each on average. These counts move charge from anions to cations, so they compare only between sites with like neighbours, and to about 0.03 electron. In our tests an imbalance of under 0.2 electron followed the gradient poorly. In a few test crystals an s electron was worth about +3.6 mm/s of shift, and a p electron −0.4."]}, "run_times": {"this_property": ["r²SCAN single point with electric field gradients (17 atoms, 192 k-points): 11 s on 4 vCPUs (AMD EPYC).", "r²SCAN single point (17 atoms, 192 k-points): 17 s on 4 vCPUs (AMD EPYC).", "Together these used 1.9 vCPU-minutes."]}}